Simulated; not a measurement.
{"formula": "Cs2Cd3Cl8", "space_group": "C2/m", "property": "relaxed structure and formation energy", "method": {"name": "r²SCAN+rVV10", "program": "dft"}, "notes": ["A learned potential took the relaxation's first steps, and DFT finished it. No distortion of lower symmetry was looked for, except any that an order of spins or orbitals brings, so the crystal may be unstable against one.", "The hull is built from a list of measured and predicted phases of these elements, in the same method. Most of those were relaxed by a learned potential and then loosely by DFT, which in a few left the potential's cell as it was.", "A label such as Cd1 counts that element's sites, in the structure's order.", "The formation energy is relative to bcc Cs, hcp Cd and Cl₂ molecules.", "Our list of phases has no other structure of this formula, so none was compared.", "The gap of a halide in r²SCAN+rVV10 is typically 25 to 35% too narrow, by our tests."], "structure": {"cell": {"a": 16.414, "b": 7.823, "c": 6.803, "beta": 107.02}, "sites": [["Cs", "4i", 0.2629, 0, 0.8281], ["Cd", "2a", 0, 0, 0], ["Cd", "4h", 0, 0.2591, 0.5], ["Cl", "4i", 0.0927, 0, 0.3973], ["Cl", "4i", 0.396, 0, 0.5382], ["Cl", "8j", 0.0895, 0.2325, 0.8849]], "relaxed_in": "r²SCAN+rVV10", "before_relaxation": {"source": "a calculated one from the Alexandria database", "space_group": "C2/m", "cell": {"a": 16.526, "b": 8.04, "c": 7.003, "beta": 107.54}, "sites": [["Cs", "4i", 0.2678, 0, 0.8225], ["Cd", "2a", 0, 0, 0], ["Cd", "4h", 0, 0.2572, 0.5], ["Cl", "4i", 0.0923, 0, 0.3983], ["Cl", "4i", 0.395, 0, 0.5229], ["Cl", "8j", 0.0901, 0.2261, 0.8835]]}}, "values": {"formation_energy_eV_per_atom": -1.713, "energy_above_hull_meV_per_atom": 50, "cohesive_energy_eV_per_atom": 2.95, "band_gap_eV": 4.23, "gap_is_direct": false, "least_direct_gap_eV": 4.3, "density_g_per_cm3": 3.53, "volume_Å3_per_atom": 32.13, "magnetic_order": "none", "dimensions_of_bonding": 3, "is_polar": false, "nearest_neighbours_Å": {"Cd–Cl": 2.6, "Cs–Cl": 3.34}, "neighbours": {"Cs": "6 Cl at 3.34 to 3.49 Å [distorted CsCl₆ trigonal prism]", "Cd1": "6 Cl (4 at 2.60 and 2 at 2.69 Å) [CdCl₆ octahedron, angles 84 to 96°]", "Cd2": "6 Cl (4 at 2.61 and 2 at 2.75 Å) [CdCl₆ octahedron, angles 83 to 99°]", "Cl1": "3 Cd (1 at 2.69 and 2 at 2.75 Å) and 1 Cs at 3.41 Å", "Cl2": "2 Cd at 2.61 Å (93° apart) and 1 Cs at 3.34 Å", "Cl3": "2 Cd at 2.60 and 2.61 Å (99° apart) and 2 Cs at 3.36 and 3.49 Å"}, "shortest_distances_of_other_pairs_Å": {"Cd–Cd": 3.77}, "lowest_mixture_of_other_formulas": [{"formula": "CsCdCl3", "space_group": "P6_3/mmc", "share_of_atoms": 0.769, "formation_energy_eV_per_atom": -1.864, "structure_is_from": "the Materials Project"}, {"formula": "CdCl2", "space_group": "R-3m", "share_of_atoms": 0.231, "formation_energy_eV_per_atom": -1.429, "structure_is_from": "the Materials Project"}], "energy_above_that_mixture_meV_per_atom": 50}, "notes_on_the_results": {"notes": ["Through its 6 Cl, each Cd shares edges with 4 Cd. That count leaves out Cs.", "The relaxed crystal is itself among the listed phases, one from Alexandria.", "No moments survive from a start with parallel spins.", "The band gap is indirect, from the zone-boundary point k = (0, 0, 0.5) to Γ. The least direct gap lies at Γ. Here k is in the reciprocal axes of the conventional cell."], "on_the_method": {"known_error": "On compounds with a large volume per atom in our tests, it missed measured formation enthalpies by 0.06 eV per atom and volumes by 1.7% on average. Its competing phases and elements may have used any of our builds. Put on one zero, their energies agreed within 0.13 meV per atom in nine of ten, but about one magnetic run in fifty ended in another state."}}, "run_times": {"relaxation_and_ground_state": ["The learned potential PET-MAD, first guess at the structure, which DFT may not use (13 atoms): 12 s on 4 vCPUs (AMD EPYC).", "r²SCAN+rVV10 single point, 2 runs (13 atoms): 8 s (24 k-points, spin-polarised) and 32 s (120 k-points) on 4 vCPUs.", "r²SCAN+rVV10 relaxation (13 atoms, 24 k-points, 5 steps): 17 s on 4 vCPUs (Intel Xeon 6975P-C).", "r²SCAN+rVV10 single point with band energies, 2 runs (13 atoms, 24 k-points): 27 s (bands at 45 k-points) and 32 s (bands at 79 k-points) on 4 vCPUs (Intel Xeon 6975P-C).", "Together these used 8.5 vCPU-minutes."]}}